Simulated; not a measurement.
{"formula": "Ag3Al2F9", "space_group": "R-3c", "property": "Bader charges", "method": {"name": "r²SCAN, with Bader's analysis of the density", "program": "our DFT code", "known_error": "In our tests on over 100 crystals, our DFT code's and VASP's mean charges of an element differed by 0.01 e in the median, and by about 0.3 e at most, in perchlorates, where our DFT code's match a calculation with all the electrons."}, "notes": ["A Bader charge is not an oxidation state: in a salt it's usually smaller, and in an alloy it also counts how the atoms share the space.", "Our own script averages the atoms' charges, and gives any maximum of the density on a bond between two like atoms of a non-metal or metalloid to those atoms.", "The remaining notes are on the crystal's structure and ground state.", "r²SCAN puts Cu's and Ag's filled d levels too high, so such a compound's gap is typically 1 to 2 eV too narrow, and can close."], "structure": {"cell": {"a": 9.382, "c": 13.345}, "sites": [["Ag", "18e", 0.3454, 0, 0.25], ["Al", "12c", 0, 0, 0.1502], ["F", "18e", 0.855, 0, 0.25], ["F", "36f", 0.0056, 0.1676, 0.4091]], "relaxed_in": "r²SCAN", "starting_structure": "a calculated one from the Alexandria database"}, "values": {"mean_charges_e": {"Ag": 0.84, "Al": 2.63, "F": -0.86}, "mean_basin_volumes_Å3": {"Ag": 18.0, "Al": 3.0, "F": 12.2}}, "ground_state": {"method": "r²SCAN", "program": "our DFT code", "energy_above_hull_meV_per_atom": 90, "magnetic_order": "none"}, "run_times": {"this_property": ["Our DFT code, r²SCAN single point with Bader charges (28 atoms, 112 k-points): 26 s on 4 vCPUs (AMD EPYC)."]}}